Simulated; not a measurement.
{"formula": "La3Pt8Ge3", "space_group": "C2/m", "property": "Bader charges", "method": {"name": "r²SCAN, with Bader's analysis of the density", "program": "our DFT code", "known_error": "In our tests on over 100 crystals, our DFT code's and VASP's mean charges of an element differed by 0.01 e in the median, and by about 0.3 e at most, in perchlorates, where our DFT code's match a calculation with all the electrons."}, "notes": ["Sites are numbered by element in the order of the structure's list, and are given only where an element's atoms differ by 0.05 e or more.", "A Bader charge is not an oxidation state: in a salt it's usually smaller, and in an alloy it also counts how the atoms share the space.", "Our own script averages the atoms' charges, and gives any maximum of the density on a bond between two like atoms of a non-metal or metalloid to those atoms.", "Electrons between the atoms, as in an electride, count as an atom's unless the density has a maximum there.", "The values leave out spin–orbit coupling."], "structure": {"cell": {"a": 16.408, "b": 4.367, "c": 8.976, "beta": 121.82}, "sites": [["La", "2a", 0, 0, 0], ["La", "4i", 0.2928, 0, 0.3336], ["Pt", "4i", 0.1082, 0, 0.3842], ["Pt", "4i", 0.1376, 0, 0.8425], ["Pt", "4i", 0.3562, 0, 0.7555], ["Pt", "4i", 0.4909, 0, 0.3107], ["Ge", "2c", 0, 0, 0.5], ["Ge", "4i", 0.3265, 0, 0.9963]], "relaxed_in": "r²SCAN", "starting_structure": "a calculated one from the Alexandria database"}, "values": {"mean_charges_e": {"La": 1.7, "Pt": -0.82, "Ge": 0.48}, "charges_of_unlike_sites_e": {"Pt1": -0.8, "Pt2": -0.95, "Pt3": -0.96, "Pt4": -0.56, "Ge1": 0.6, "Ge2": 0.42}, "mean_basin_volumes_Å3": {"La": 19.7, "Pt": 21.4, "Ge": 14.3}}, "ground_state": {"method": "r²SCAN", "program": "our DFT code", "energy_above_hull_meV_per_atom": 44, "magnetic_order": "none"}, "run_times": {"this_property": ["Our DFT code, r²SCAN single point with Bader charges (14 atoms, 360 k-points): 28 s on 16 vCPUs (Intel Xeon)."]}}